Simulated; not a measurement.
{"formula": "RbBr", "space_group": "Fm-3m", "property": "sound speeds, the Debye temperature, and rough estimates of the thermal conductivity", "method": {"name": "Christoffel's equation for sound, starting from the crystal as relaxed in optB86b-vdW", "program": "VASP 6.6.1", "run_in": "optB86b-vdW", "by_quantity": ["Debye temperature, longitudinal speed of sound, transverse speed of sound: optB86b-vdW, from the elastic constants"], "in_general": "The elastic constants, from strained cells in the ground state's own method, give the speeds and the Debye temperature. Cahill's model gives the conductivity of a glass, and Slack's formula a rough one for the crystal, with no scattering calculated and the anharmonicity guessed from Poisson's ratio. In our test on 51 measured crystals, with r²SCAN's elastic constants, Slack's was typically off by a factor of 2.6, either way. The ground state's own program gives the stresses. Our own scripts fit the elastic constants to them, and apply the published formulas."}, "structure": {"cell": {"a": 6.859}, "sites": [["Rb", "4a", 0, 0, 0], ["Br", "4b", 0.5, 0.5, 0.5]], "relaxed_in": "optB86b-vdW", "starting_structure": "a measured one from the Crystallography Open Database"}, "values": {"longitudinal_sound_speed_of_a_polycrystal_in_km/s": 2.68, "shear_sound_speed_of_a_polycrystal_in_km/s": 1.45, "Debye_mean_of_the_sound_speeds_in_km/s": 1.5, "highest_sound_speed_in_any_direction_in_km/s": 3.36, "lowest_sound_speed_in_any_direction_in_km/s": 1.01, "acoustic_impedance_of_a_polycrystal_in_MRayl": 9.1, "Debye_temperature_from_the_elastic_constants_in_K": 130, "least_lattice_thermal_conductivity_at_300_K_by_Cahill's_model_in_W/(m_K)": 0.26, "lattice_thermal_conductivity_at_300_K_by_Slack's_formula_in_W/(m_K)": 1.3}, "notes_on_the_results": {"notes": ["Sound, from the elastic constants by VASP's optB86b-vdW: in a polycrystal 2.68 km/s lengthwise and 1.45 in shear, from a bulk modulus of 14.9 GPa, a shear modulus of 7.1 GPa and a density of 3.40 g/cm³. Its acoustic impedance is 9.1 MRayl.", "The three waves' speeds in km/s are 3.36, 1.01 and 1.01 along a. Over all directions they range from 1.01 to 3.36.", "Debye temperature: 130 K, from a mean speed of 1.50 km/s, which is over the single crystal's directions and weights the slowest waves most.", "Cahill's model gives 0.26 W/(m K) at 300 K for the conductivity that its lattice would have as a glass, which is roughly the least that it could have.", "Slack's formula gives 1.3 W/(m K) at 300 K, for 2 atoms in the primitive cell and a Grüneisen parameter of 1.73, which is only guessed from Poisson's ratio, 0.29. No scattering of phonons was calculated."]}, "run_times": {"this_calculation": ["The learned potential PET-OMat, finite-difference Hessian to precondition DFT's relaxation, 2 runs (2 atoms): 1 s each on 4 vCPUs (AMD EPYC).", "VASP, optB86b-vdW relaxation in a fixed cell for the elastic constants, 2 runs (2 atoms, 6×6×6 k-mesh, 1 step): 16 to 19 s each on 16 vCPUs (AMD EPYC).", "Together these used 9.5 vCPU-minutes."]}}